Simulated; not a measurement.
{"formula": "ScB4", "space_group": "P4/mbm", "property": "electric field gradients and quadrupole couplings", "method": {"name": "r²SCAN", "program": "dft", "known_error": "In our tests on 74 crystals, 83 quadrupole couplings of various elements lay typically 10% from the measured ones, and within 25% four times in five, though small ones can be far off."}, "notes": ["The gradients are for atoms at rest. Vzz is the tensor's principal value of largest size. A coupling is the size of eQVzz/h, for the isotope's tabulated quadrupole moment Q (Stone, IAEA, INDC(NDS)-0833, 2021). A site's number counts its element's sites in the structure's order."], "caution": "Some of these results are doubtful; see the notes after them.", "values": {"sites": {"Sc": {"Vzz_1e21_V_per_m2": -0.44, "asymmetry": 0.39, "isotope": "45Sc", "quadrupole_coupling_size_MHz": 2.32, "highest_NQR_line_MHz": 0.489}, "B1": {"Vzz_1e21_V_per_m2": -1.29, "asymmetry": 0.0, "Vzz_axis": "along c (towards a neighbouring B)", "isotope": "11B", "quadrupole_coupling_size_MHz": 1.27, "highest_NQR_line_MHz": 0.633}, "B2": {"Vzz_1e21_V_per_m2": 1.87, "asymmetry": 0.04, "Vzz_axis": "along c", "isotope": "11B", "quadrupole_coupling_size_MHz": 1.83, "highest_NQR_line_MHz": 0.917}, "B3": {"Vzz_1e21_V_per_m2": -1.17, "asymmetry": 0.45, "Vzz_axis": "at right angles to c (towards a neighbouring B)", "isotope": "11B", "quadrupole_coupling_size_MHz": 1.15, "highest_NQR_line_MHz": 0.594}}}, "structure": {"cell": {"a": 6.933, "c": 3.905}, "sites": [["Sc", "4g", 0.1791, 0.6791, 0], ["B", "4e", 0, 0, 0.2021], ["B", "4h", 0.4142, 0.9142, 0.5], ["B", "8j", 0.0378, 0.1783, 0.5]], "relaxed_in": "r²SCAN", "starting_structure": "a calculated one from the Alexandria database"}, "ground_state": {"method": "r²SCAN", "program": "dft", "energy_above_hull_meV_per_atom": 24, "magnetic_order": "none"}, "notes_on_the_results": {"notes": ["By Löwdin's projections, B1's p orbital along the axis of Vzz holds 0.94 electrons, and the two across it 0.82 each on average; B2's p orbital along the axis of Vzz holds 0.81 electrons, and the two across it 0.94 each on average; B3's p orbital along the axis of Vzz holds 0.92 electrons, and the two across it 0.80 each on average. These counts move charge from anions to cations, so they compare only between sites with like neighbours, and to about 0.03 electron. In our tests an imbalance of under 0.2 electron followed the gradient poorly.", "At Sc, a coarser mesh of k-points may change the gradient by up to a quarter, or by 0.04 × 10²¹ V/m² where it is small."]}, "run_times": {"this_property": ["r²SCAN single point with electric field gradients (20 atoms, 980 k-points): 8 s on 16 vCPUs (AMD EPYC).", "r²SCAN single point with electric field gradients (20 atoms, 450 k-points): 13 s on 4 vCPUs (AMD EPYC).", "r²SCAN single point (20 atoms, 450 k-points): 18 s on 4 vCPUs (AMD EPYC).", "Together these used 4.2 vCPU-minutes."]}}